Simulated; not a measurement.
{"formula": "MgTi3V5O16", "space_group": "P1", "property": "relaxed structure and formation energy", "method": {"name": "r²SCAN+U (U = 1.4 eV on Ti and 1 eV on V)", "program": "dft", "known_error": "On oxides and halides with a U in our tests, it missed measured formation enthalpies by 0.03 eV per atom and volumes by 1% on average. Its competing phases and elements may have used any of our builds. Put on one zero, their energies agreed within 0.13 meV per atom in nine of ten, but about one magnetic run in fifty ended in another state."}, "notes": ["A learned potential took the relaxation's first steps, and DFT finished it. No distortion of lower symmetry was looked for, except any that an order of spins or orbitals brings, so the crystal may be unstable against one.", "The hull is built from a list of measured and predicted phases of these elements, in the same method. Most of those were relaxed by a learned potential and then loosely by DFT, which in a few left the potential's cell as it was.", "The energies of the metals with a U, and of O₂, F₂ and Cl₂, each have a shift that is fitted to measured formation enthalpies.", "A label such as Ti1 counts that element's sites, in the structure's order.", "The formation energy is relative to hcp Mg, Ti's fitted energy, V's fitted energy and O₂'s fitted energy.", "In our tests on oxides, the gap in r²SCAN with a U missed measured ones by 0.5 eV on average, and was about as often too wide as too narrow.", "r²SCAN+U can choose the wrong magnetic order, or give one to a crystal that really has none."], "caution": "Some of these results are doubtful; see the notes after them.", "structure": {"cell": {"a": 5.819, "b": 5.854, "c": 9.237, "alpha": 89.2, "beta": 89.3, "gamma": 60.5}, "sites": [["Mg", "1a", 0.0023, 0.0017, -0.0005], ["Ti", "1a", 0.3399, 0.3487, 0.2137], ["Ti", "1a", 0.5349, 0.0397, 0.7367], ["Ti", "1a", 1.0037, 0.4954, 0.7481], ["V", "1a", 0.0767, 0.9558, 0.7007], ["V", "1a", 0.3594, 0.8415, 0.2593], ["V", "1a", 0.52, 0.5266, 0.9633], ["V", "1a", 0.8398, 0.3532, 0.2577], ["V", "1a", 0.8498, 0.8371, 0.4601], ["O", "1a", 0.0004, 0.5057, 0.3424], ["O", "1a", 0.1661, 0.1621, 0.1355], ["O", "1a", 0.1726, 0.6869, 0.6001], ["O", "1a", 0.2027, 0.185, 0.6336], ["O", "1a", 0.2076, 0.6638, 0.1083], ["O", "1a", 0.3518, 0.8563, 0.8482], ["O", "1a", 0.3628, 0.352, 0.8448], ["O", "1a", 0.4931, 0.4959, 0.3425], ["O", "1a", 0.502, 0.0022, 0.3454], ["O", "1a", 0.6469, 0.6488, 0.1236], ["O", "1a", 0.6611, 0.2129, 0.1079], ["O", "1a", 0.721, 0.6983, 0.622], ["O", "1a", 0.7316, 0.1244, 0.6041], ["O", "1a", 0.8707, 0.3246, 0.8562], ["O", "1a", 0.8839, 0.8464, 0.8416], ["O", "1a", 0.9987, 0.0047, 0.3419]], "relaxed_in": "r²SCAN+U (U = 1.4 eV on Ti and 1 eV on V)", "before_relaxation": {"source": "a calculated one from the Alexandria database", "space_group": "P1", "cell": {"a": 5.892, "b": 5.916, "c": 9.429, "alpha": 88.92, "beta": 89.02, "gamma": 60.6}, "sites": [["Mg", "1a", 0, 0, 0], ["Ti", "1a", 0.3437, 0.3471, 0.2174], ["Ti", "1a", 0.5286, 0.0485, 0.7386], ["Ti", "1a", 0.9968, 0.5005, 0.7462], ["V", "1a", 0.0728, 0.9598, 0.7043], ["V", "1a", 0.3561, 0.8424, 0.2558], ["V", "1a", 0.5195, 0.5259, 0.9631], ["V", "1a", 0.8418, 0.3529, 0.2544], ["V", "1a", 0.8475, 0.8372, 0.4612], ["O", "1a", 0.0025, 0.5044, 0.3415], ["O", "1a", 0.1666, 0.1646, 0.1341], ["O", "1a", 0.1674, 0.6902, 0.6005], ["O", "1a", 0.2033, 0.1882, 0.6357], ["O", "1a", 0.21, 0.6638, 0.1099], ["O", "1a", 0.3501, 0.8586, 0.8481], ["O", "1a", 0.364, 0.352, 0.8443], ["O", "1a", 0.4936, 0.494, 0.3419], ["O", "1a", 0.5011, 0.0045, 0.3433], ["O", "1a", 0.6494, 0.6501, 0.1232], ["O", "1a", 0.6613, 0.2127, 0.1092], ["O", "1a", 0.7212, 0.6948, 0.6244], ["O", "1a", 0.7275, 0.1263, 0.6075], ["O", "1a", 0.8705, 0.3246, 0.8563], ["O", "1a", 0.8816, 0.8456, 0.8429], ["O", "1a", 0.9996, 0.0046, 0.3409]]}}, "values": {"formation_energy_eV_per_atom": -2.748, "energy_above_hull_meV_per_atom": 95, "band_gap_eV": 0.75, "gap_is_direct": false, "least_direct_gap_eV": 0.78, "density_g_per_cm3": 4.12, "volume_Å3_per_atom": 10.95, "magnetic_order": "ferrimagnetic", "kind_of_order_is_decided_in_this_method": false, "net_moment_μB_per_formula_unit": 5.0, "dimensions_of_bonding": 3, "is_polar": true, "nearest_neighbours_Å": {"V–O": 1.68, "Ti–O": 1.82, "Mg–O": 2.0}, "neighbours": {"Mg": "6 O at 2.00 to 2.25 Å [MgO₆ octahedron, uneven bonds, angles 80 to 107°]", "Ti1, Ti2 and Ti3": "6 O at 1.82 to 2.26 Å [TiO₆ octahedron, uneven bonds, angles 77 to 107°]", "V1": "6 O (1 at 1.68, 4 at 1.91 to 2.00 and 1 at 2.38 Å) [VO₆ octahedron, uneven bonds, angles 75 to 115°]", "V2 and V4": "6 O at 1.74 to 2.19 Å [VO₆ octahedron, uneven bonds, angles 75 to 109°]", "V3 and V5": "6 O at 1.92 to 2.09 Å [VO₆ octahedron, angles 77 to 101°]", "O1 and O9": "2 V (1 at 1.74 to 1.77 and 1 at 2.02 to 2.06 Å) and 1 Ti at 2.08 to 2.14 Å", "O2, O5 and O11": "1 Ti at 1.87 to 1.97 Å, 2 V at 2.00 to 2.19 Å and 1 Mg at 2.00 to 2.08 Å", "O3": "2 V at 1.68 and 2.09 Å and 1 Ti at 2.26 Å", "O4, O7 and O12": "1 V at 1.91 to 2.01 Å and 2 Ti at 1.89 to 2.05 Å", "O6": "2 V at 1.97 and 1.98 Å, 1 Ti at 2.10 Å and 1 Mg at 2.25 Å", "O8 and O13": "2 V at 1.92 to 1.99 Å and 1 Ti at 1.89 to 1.94 Å", "O10 and O16": "3 V at 1.92 to 1.98 Å", "O14": "1 Ti at 1.82 Å, 2 V at 2.04 and 2.38 Å and 1 Mg at 2.11 Å", "O15": "1 V at 2.00 Å, 2 Ti at 2.02 Å and 1 Mg at 2.03 Å"}, "shortest_distances_of_other_pairs_Å": {"Mg–V": 2.78, "V–V": 2.85, "Ti–V": 2.91, "Ti–Ti": 2.93, "Mg–Ti": 3.59}, "lowest_mixture_of_other_formulas": [{"formula": "V3O5", "space_group": "P-1", "share_of_atoms": 0.373, "formation_energy_eV_per_atom": -2.519, "structure_is_from": "the Materials Project"}, {"formula": "TiO2", "space_group": "I4_1/amd", "share_of_atoms": 0.36, "formation_energy_eV_per_atom": -3.301, "structure_is_from": "the Materials Project"}, {"formula": "Mg3V2O8", "space_group": "Cmce", "share_of_atoms": 0.173, "formation_energy_eV_per_atom": -2.774, "structure_is_from": "the Materials Project"}, {"formula": "V5O9", "space_group": "P-1", "share_of_atoms": 0.093, "formation_energy_eV_per_atom": -2.498}], "energy_above_that_mixture_meV_per_atom": 95}, "notes_on_the_results": {"notes": ["Through its 6 O, Mg shares a face with 1 V, edges with 4 V, and corners with 7 Ti. Through its 6 O, Ti1 shares edges with 5 V, and corners with 3 Mg and 2 V. Through their 6 O, Ti2 and Ti3 each share edges with 2 Ti and 3 V, and corners with 2 Mg and 2 V. Through its 6 O, each V shares a face with 0 to 1 Mg, edges with 0 to 2 Mg, 1 to 4 Ti and 1 to 3 V, and corners with 0 to 4 Ti and 2 to 4 V (V–O–V 127 to 137°).", "The TiO₂ in the mixture lies 8 meV per atom below its usual form, which is in space group P4_2/mnm (COD 9001681).", "No other structure of this formula was found to lie lower.", "The magnetic order is undecided, since the lowest states are too close to rank with confidence.", "Occupations of the d shells' natural orbitals, out of 1 for each spin, with U = 1.4 eV on Ti and 1 eV on V: Ti1, majority 0.29 × 2, 0.19, 0.17 × 2 and minority 0.29, 0.28, 0.18, 0.15 × 2; Ti2, majority 0.31, 0.29, 0.19, 0.15 × 2 and minority 0.31, 0.29, 0.18, 0.15, 0.14; Ti3, majority 0.30, 0.29, 0.21, 0.17, 0.15 and minority 0.29, 0.28, 0.20, 0.17, 0.15; V1, majority 0.97, 0.36, 0.29, 0.26, 0.22 and minority 0.32, 0.28, 0.23, 0.20, 0.11. Other sites are left out.", "The electrons with a U may settle in several states, and this is the lowest that a search found in this cell.", "The band gap is indirect, from a point near k = (0.32, 0.23, −0.02) to a point near k = (0.04, 0.04, −0.23). Both edges of the gap belong to the majority spin. The least direct gap within one spin lies at a point near k = (0.11, 0.11, −0.09). Here k is in the reciprocal axes of the conventional cell."]}, "run_times": {"relaxation_and_ground_state": ["The learned potential PET-OMat, first guess at the structure, which DFT may not use (25 atoms): 13 s on 4 vCPUs (AMD EPYC).", "r²SCAN+U single point, 59 runs: from 12 s (25 atoms, 24 k-points, spin-polarised, light settings) to 3.7 min (50 atoms, 40 k-points, spin-polarised, light settings) on 16 vCPUs, summing to 73 min.", "r²SCAN+U search for the lowest filling of the orbitals, 2 runs (25 atoms, 12 k-points, spin-polarised, light settings): 50 s to 7.2 min each on 4 vCPUs (Intel Xeon).", "r²SCAN+U relaxation, 3 runs (spin-polarised): from 2.3 min (25 atoms, 75 k-points, 6 steps) to 7.5 min (50 atoms, 84 k-points, 7 steps) on 16 vCPUs (Intel Xeon), summing to 12 min.", "r²SCAN+U single point with band energies, 2 runs (25 atoms, 168 k-points, spin-polarised): 99 s (bands at 45 k-points) and 4.2 min (bands at 261 k-points) on 16 vCPUs (Intel Xeon).", "Together these used 25 vCPU-hours."]}}